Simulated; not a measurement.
{"formula": "Cs2GeF6", "space_group": "Fm-3m", "property": "refractive index and optical absorption", "method": {"name": "r²SCAN by independent particles, moved to HSE06's gap, without excitons, local fields, phonons or spin–orbit coupling", "program": "dft", "known_error": "In our tests on 54 crystals with direct gaps over 1.2 eV, it missed the refractive index measured below the gap by 3% on average, while Abbe numbers were about a quarter too high, and absorption near the edge was often only half the measured."}, "notes": ["The onsets rest on HSE06's gap, which is too narrow in such halides, and leave out excitons, which lower a real edge and so take back part of that error. In our tests on five, that gap lay from 1.5 eV under the measured edge of absorption to 0.3 above it.", "The remaining notes are on the crystal's structure and ground state.", "The gap of a halide in r²SCAN is typically 25 to 35% too narrow, by our tests."], "structure": {"cell": {"a": 8.977}, "sites": [["Cs", "8c", 0.25, 0.25, 0.25], ["Ge", "4a", 0, 0, 0], ["F", "24e", 0.2013, 0, 0]], "relaxed_in": "r²SCAN", "starting_structure": "a measured one from the Crystallography Open Database"}, "values": {"refractive_index_at_long_wavelengths": 1.44, "electronic_permittivity": 2.07, "refractive_index_at_589_nm": 1.44, "abbe_number": 98, "onset_of_direct_absorption_at_1_per_μm_eV": 9.16, "onset_above_band_gap_eV": 0.41, "onset_of_direct_absorption_at_10_per_μm_eV": 9.52, "direct_absorption_at_589_nm_per_μm": 0, "efficiency_of_an_ideal_solar_cell_0.5_μm_thick_by_direct_absorption_percent": 0.0}, "ground_state": {"method": "r²SCAN", "program": "dft", "energy_above_hull_meV_per_atom": 0, "magnetic_order": "none"}, "notes_on_the_results": {"notes": ["Every transition is moved up by 1.38 eV, which makes the least direct gap 8.75 eV, as in HSE06. That is also its band gap.", "The transition across r²SCAN's least direct gap, at Γ, is forbidden or nearly so: its Kane energy 2|p|²/m is under 0.01 eV. The first transition at that point whose mean Kane energy is 1 eV or more lies 0.42 eV higher.", "Direct absorption that is under 1 per μm, but can still matter in a thick piece, begins at the least direct gap of 8.75 eV.", "Up to 16 eV, the mean ε₂, smoothed, has peaks of 1.3 at 10.6 eV, 0.65 at 11.4 eV, 2.3 at 13.4 eV and 4.8 at 15.4 eV."]}, "run_times": {"this_property": ["HSE06 single point with band energies (9 atoms, 3×3×3 k-mesh, bands at 3 k-points): 8 s on 16 vCPUs (AMD EPYC).", "r²SCAN single point with independent-particle optics, 2 runs (9 atoms, 5×5×5 k-mesh): 5 s (1 k-point for the optics, 26 empty bands) and 55 s (41 empty bands) on 4 vCPUs (AMD EPYC).", "Together these used 6.1 vCPU-minutes."]}}